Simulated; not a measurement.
{"formula": "Ca3Sc2TaN6", "space_group": "C2/m", "property": "Bader charges", "method": {"name": "r²SCAN, with Bader's analysis of the density", "program": "our DFT code", "known_error": "In our tests on over 100 crystals, our DFT code's and VASP's mean charges of an element differed by 0.01 e in the median, and by about 0.3 e at most, in perchlorates, where our DFT code's match a calculation with all the electrons."}, "notes": ["A Bader charge is not an oxidation state: in a salt it's usually smaller, and in an alloy it also counts how the atoms share the space.", "Our own script averages the atoms' charges, and gives any maximum of the density on a bond between two like atoms of a non-metal or metalloid to those atoms.", "Electrons between the atoms, as in an electride, count as an atom's unless the density has a maximum there.", "The values leave out spin–orbit coupling."], "structure": {"cell": {"a": 5.628, "b": 9.75, "c": 5.84, "beta": 108.78}, "sites": [["Ca", "2a", 0, 0, 0], ["Ca", "4g", 0, 0.3321, 0], ["Sc", "4h", 0, 0.1664, 0.5], ["Ta", "2d", 0, 0.5, 0.5], ["N", "4i", 0.254, 0, 0.7126], ["N", "8j", 0.2297, 0.3414, 0.7133]], "relaxed_in": "r²SCAN", "starting_structure": "a calculated one from the Alexandria database"}, "values": {"mean_charges_e": {"Ca": 1.42, "Sc": 1.9, "Ta": 2.55, "N": -1.77}, "mean_basin_volumes_Å3": {"Ca": 11.4, "Sc": 8.9, "Ta": 10.2, "N": 14.9}}, "ground_state": {"method": "r²SCAN", "program": "our DFT code", "energy_above_hull_meV_per_atom": 70, "magnetic_order": "none"}, "notes_on_the_results": {"notes": ["The remaining notes are on the crystal's structure and ground state.", "The ground state's Fermi level lies about 0.6 eV below a gap of about 1.1 eV, with 1 hole between them for every 12 atoms."]}, "run_times": {"this_property": ["Our DFT code, r²SCAN single point with Bader charges (12 atoms, 648 k-points): 19 s on 16 vCPUs (Intel Xeon)."]}}